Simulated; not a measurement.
{"formula": "CsBa2Br5", "space_group": "P2_1/c", "property": "refractive index and optical absorption", "method": {"name": "r²SCAN+rVV10 by independent particles, moved to HSE06's gap, without excitons, local fields, phonons or spin–orbit coupling", "program": "dft", "known_error": "In our tests on 54 crystals with direct gaps over 1.2 eV, it missed the refractive index measured below the gap by 3% on average, while Abbe numbers were about a quarter too high, and absorption near the edge was often only half the measured."}, "notes": ["The onsets rest on HSE06's gap, which is too narrow in such halides, and leave out excitons, which lower a real edge and so take back part of that error. In our tests on five, that gap lay from 1.5 eV under the measured edge of absorption to 0.3 above it.", "The remaining notes are on the crystal's structure and ground state.", "The gap of a halide in r²SCAN+rVV10 is typically 25 to 35% too narrow, by our tests."], "caution": "Some of these results are doubtful; see the notes after them.", "structure": {"cell": {"a": 9.981, "b": 8.63, "c": 13.648, "beta": 90.19}, "sites": [["Cs", "4e", 0.0096, 0.0613, 0.3336], ["Ba", "4e", 0.2502, 0.573, 0.4906], ["Ba", "4e", 0.4981, 0.0352, 0.324], ["Br", "4e", 0.0415, 0.1812, 0.077], ["Br", "4e", 0.2728, 0.6887, 0.7217], ["Br", "4e", 0.2822, 0.5436, 0.9987], ["Br", "4e", 0.2847, 0.1611, 0.8089], ["Br", "4e", 0.4589, 0.1674, 0.0946]], "relaxed_in": "r²SCAN+rVV10", "starting_structure": "a measured one from the Crystallography Open Database"}, "values": {"refractive_index_at_long_wavelengths": 1.8, "electronic_permittivity": 3.23, "refractive_index_at_589_nm": 1.83, "refractive_index_at_589_nm_by_polarisation": {"nearly perpendicular to the ab plane": 1.83, "along b": 1.83, "at 9° from a": 1.84}, "birefringence_at_long_wavelengths": 0.011, "birefringence_at_589_nm": 0.011, "abbe_number": 35, "onset_of_direct_absorption_at_1_per_μm_eV": 5.76, "onset_above_band_gap_eV": 0.13, "onset_of_direct_absorption_at_10_per_μm_eV": 6.34, "direct_absorption_at_589_nm_per_μm": 0, "efficiency_of_an_ideal_solar_cell_0.5_μm_thick_by_direct_absorption_percent": 0.0}, "ground_state": {"method": "r²SCAN+rVV10", "program": "dft", "energy_above_hull_meV_per_atom": 0, "magnetic_order": "none"}, "notes_on_the_results": {"notes": ["Every transition is moved up by 0.67 eV, which makes the least direct gap 5.63 eV, as in HSE06. That is also its band gap.", "The transition across r²SCAN+rVV10's least direct gap, at Γ, is weak: its Kane energy 2|p|²/m is 0.66 eV, as a mean over polarisations. The first transition at that point whose mean Kane energy is 1 eV or more lies 0.07 eV higher.", "Some polarisation reaches 1 per μm at 5.71 eV, and at 5.83 eV all of them do, a spread of 0.12 eV. The first polarisation lies along b and the last along c, 90° apart.", "Up to 13 eV, the mean ε₂, smoothed, has a peak of 6.5 at 8.0 eV.", "Spin–orbit coupling, which is left out, narrows the least direct gap by 0.15 eV, and may move the onsets by as much."]}, "run_times": {"this_property": ["HSE06 single point with band energies (32 atoms, 4 k-points, bands at 6 k-points): 59 s on 32 vCPUs (AMD EPYC).", "r²SCAN+rVV10 single point with independent-particle optics, 2 runs (32 atoms, 18 k-points): 45 s (1 k-point for the optics, 145 empty bands) and 19 min (238 empty bands) on 16 vCPUs (AMD EPYC).", "Together these used 5.8 vCPU-hours."]}}